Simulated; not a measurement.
{"formula": "PuTaO6", "space_group": "C2/m", "property": "effective masses", "method": {"name": "r²SCAN without spin–orbit coupling or phonons, as the bare bands' conductivity masses, averaged over each edge's carriers at 300 K", "program": "The DFT code and BoltzTraP2 26.3.1", "known_error": "We have no test on magnets or on f bands, whose masses depend strongly on the functional."}, "notes": ["A carrier's mass is the harmonic mean over directions.", "The distance to the next band is the least at one k-point, among the states within 0.1 eV of the edge.", "The moments are held in their order, which a real crystal may have lost at 300 K. Another order, even of nearly the same energy, can halve or double a heavy mass.", "In reality an actinide's 5f bands are much changed by spin–orbit coupling and by correlation, which are left out, so the figures for any edge that is made of them are only a rough guide.", "The remaining notes are on the crystal's structure and ground state.", "A partly filled 5f shell has several states in r²SCAN, and a calculation can end in one that is up to 0.1 eV per atom above the lowest, with another gap and another ranking of the magnetic orders.", "r²SCAN puts the filled 5f levels of plutonium too high and the empty ones too low, so the real gap may be much wider than r²SCAN's, as it was by 1.5 to 2 eV in our tests of three dioxides.", "With spin–orbit coupling a gap in r²SCAN is usually too narrow, so it needn't be nearer the real one than the gap without.", "r²SCAN can choose the wrong magnetic order, or give one to a crystal that really has none."], "caution": "The crystal's structure or ground state is in some doubt; see the notes after the results.", "values": {"electron_mass_mₑ": 1.5, "electron_masses_by_direction_mₑ": {"along b": 1.2, "at 26° from the normal to the ab plane": 1.6, "at 7° from [10−1]": 1.7}, "electron_density_of_states_mass_mₑ": 2.1, "effective_density_of_conduction_states_at_300_K_per_cm3": 7.5e+19, "distance_to_the_next_conduction_band_of_its_spin_eV": 0.11, "hole_mass_mₑ": 3.0, "hole_masses_by_direction_mₑ": {"along b": 1.9, "at 14° from [10−1]": 2.4, "at 21° from the normal to the bc plane": 17}, "hole_density_of_states_mass_mₑ": 5.8, "effective_density_of_valence_states_at_300_K_per_cm3": 3.5e+20, "distance_to_the_next_valence_band_of_its_spin_eV": 0.03}, "structure": {"cell": {"a": 9.434, "b": 5.594, "c": 5.441, "beta": 125.31}, "sites": [["Pu", "2a", 0, 0, 0], ["Ta", "2d", 0, 0.5, 0.5], ["O", "4i", 0.2511, 0, 0.3379], ["O", "8j", 0.0438, 0.2514, 0.7923]], "relaxed_in": "r²SCAN", "starting_structure": "a calculated one from the Alexandria database"}, "ground_state": {"method": "r²SCAN", "program": "dft", "energy_above_hull_meV_per_atom": 190, "magnetic_order": "antiferromagnetic"}, "notes_on_the_results": {"notes": ["The magnetic cell is twice as large as the crystal's primitive cell. That folds the bands, so the next band can be the same one, brought from another wavevector.", "The remaining notes are on the crystal's structure and ground state.", "The ground state's moments on plutonium are the spins alone, without the orbital moments that spin–orbit coupling brings. The real moments on plutonium, and their order, may be quite different, or they may vanish."]}, "run_times": {"this_property": ["r²SCAN single point with band energies, 6 runs (16 atoms, 192 k-points, spin-polarised): from 28 s (bands at 78 k-points) to 76 s (bands at 320 k-points) on 16 vCPUs (Intel Xeon), summing to 5.6 min.", "BoltzTraP2, band interpolation and Boltzmann transport (16 atoms, 18 bands, 603 irreducible k-points): 11 s on 4 vCPUs (Intel Xeon).", "Together these used 90 vCPU-minutes."]}}